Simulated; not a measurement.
{"formula": "C14H18O12S2Zn", "space_group": "P-1", "property": "infrared spectrum", "method": {"name": "r²SCAN+rVV10, from the harmonic vibrations at Γ and the Born charges, with the response to a field in r²SCAN", "program": "dft", "known_error": "In our tests of r²SCAN on 200 measured infrared and Raman lines of 41 crystals, half of the frequencies were within 1.6% and nine in ten within 7%, soft ones worst, but no intensity was compared with a measurement."}, "notes": ["By symmetry, the optical modes are 69Ag, seen in Raman spectra alone; and 69Au, seen in infrared spectra alone.", "Only a few kinds of bond are examined in naming a mode's motion, so it may also stretch others.", "The lines are at their harmonic, transverse frequencies. Stability away from Γ wasn't calculated. Intensities are areas, averaged over directions and for a mole of the formula as it's written. A relative one has the largest as 100, and is null where symmetry forbids the line. Only the main shares of the kinetic energy are given.", "Harmonic stretches of bonds to H lie several per cent above the real ones.", "The remaining notes are on the crystal's structure and ground state.", "The gap in r²SCAN+rVV10 is typically 20 to 30% too narrow, by our tests."], "values": {"infrared_active_lines": 69, "strongest_line_cm-1": 2870, "its_intensity_km_per_mol": 5976, "total_intensity_km_per_mol": 28626, "highest_polar_longitudinal_frequency_cm-1": 3691, "lines": [{"frequency_cm-1": 53, "symmetry": "Au", "relative_intensity": 0, "raman_active": false, "kinetic_energy": "O 51%, C 23%"}, {"frequency_cm-1": 54, "symmetry": "Au", "relative_intensity": 0, "raman_active": false, "kinetic_energy": "O 41%, C 33%, Zn 17%"}, {"frequency_cm-1": 59, "symmetry": "Ag", "relative_intensity": null, "raman_active": true, "kinetic_energy": "O 68%, S 15%"}, {"frequency_cm-1": 64, "symmetry": "Ag", "relative_intensity": null, "raman_active": true, "kinetic_energy": "O 61%, C 20%"}, {"frequency_cm-1": 87, "symmetry": "Ag", "relative_intensity": null, "raman_active": true, "kinetic_energy": "O 42%, C 34%, S 20%"}, {"frequency_cm-1": 92, "symmetry": "Ag", "relative_intensity": null, "raman_active": true, "kinetic_energy": "O 50%, C 36%"}, {"frequency_cm-1": 108, "symmetry": "Au", "relative_intensity": 0, "raman_active": false, "kinetic_energy": "O 68%", "motion": "shifts H₂O groups"}, {"frequency_cm-1": 109, "symmetry": "Ag", "relative_intensity": null, "raman_active": true, "kinetic_energy": "O 74%, C 17%"}, {"frequency_cm-1": 115, "symmetry": "Ag", "relative_intensity": null, "raman_active": true, "kinetic_energy": "O 80%"}, {"frequency_cm-1": 115, "symmetry": "Au", "relative_intensity": 0, "raman_active": false, "kinetic_energy": "O 92%", "motion": "bends C₇H₅O₂ groups"}, {"frequency_cm-1": 126, "symmetry": "Ag", "relative_intensity": null, "raman_active": true, "kinetic_energy": "O 72%, C 20%"}, {"frequency_cm-1": 135, "symmetry": "Au", "relative_intensity": 1, "raman_active": false, "kinetic_energy": "O 46%, Zn 42%"}, {"frequency_cm-1": 136, "symmetry": "Au", "relative_intensity": 0, "raman_active": false, "kinetic_energy": "O 65%"}, {"frequency_cm-1": 137, "symmetry": "Ag", "relative_intensity": null, "raman_active": true, "kinetic_energy": "O 73%, C 16%"}, {"frequency_cm-1": 143, "symmetry": "Au", "relative_intensity": 0, "raman_active": false, "kinetic_energy": "O 43%, C 29%", "motion": "turns C₇H₅O₂ groups"}, {"frequency_cm-1": 149, "symmetry": "Ag", "relative_intensity": null, "raman_active": true, "kinetic_energy": "C 56%, O 34%", "motion": "shifts C₇H₅O₂ groups"}, {"frequency_cm-1": 169, "symmetry": "Au", "relative_intensity": 0, "raman_active": false, "kinetic_energy": "O 40%, Zn 36%"}, {"frequency_cm-1": 175, "symmetry": "Au", "relative_intensity": 0, "raman_active": false, "kinetic_energy": "O 51%, C 23%"}, {"frequency_cm-1": 175, "symmetry": "Ag", "relative_intensity": null, "raman_active": true, "kinetic_energy": "O 54%, C 31%"}, {"frequency_cm-1": 178, "symmetry": "Au", "relative_intensity": 0, "raman_active": false, "kinetic_energy": "C 57%, O 24%"}, {"frequency_cm-1": 184, "symmetry": "Ag", "relative_intensity": null, "raman_active": true, "kinetic_energy": "C 51%, O 35%"}, {"frequency_cm-1": 185, "symmetry": "Au", "relative_intensity": 2, "raman_active": false, "kinetic_energy": "O 59%, Zn 27%"}, {"frequency_cm-1": 194, "symmetry": "Au", "relative_intensity": 0, "raman_active": false, "kinetic_energy": "O 54%, Zn 22%, C 16%"}, {"frequency_cm-1": 197, "symmetry": "Ag", "relative_intensity": null, "raman_active": true, "kinetic_energy": "O 62%, C 23%"}, {"frequency_cm-1": 208, "symmetry": "Ag", "relative_intensity": null, "raman_active": true, "kinetic_energy": "O 77%", "motion": "shifts H₂O groups"}, {"frequency_cm-1": 213, "symmetry": "Au", "relative_intensity": 0, "raman_active": false, "kinetic_energy": "O 70%"}, {"frequency_cm-1": 225, "symmetry": "Ag", "relative_intensity": null, "raman_active": true, "kinetic_energy": "O 67%, C 22%"}, {"frequency_cm-1": 231, "symmetry": "Au", "relative_intensity": 2, "raman_active": false, "kinetic_energy": "O 58%, C 21%"}, {"frequency_cm-1": 232, "symmetry": "Ag", "relative_intensity": null, "raman_active": true, "kinetic_energy": "O 66%, C 21%"}, {"frequency_cm-1": 253, "symmetry": "Au", "relative_intensity": 2, "raman_active": false, "kinetic_energy": "O 42%, C 41%"}, {"frequency_cm-1": 286, "symmetry": "Au", "relative_intensity": 2, "raman_active": false, "kinetic_energy": "O 59%, S 18%"}, {"frequency_cm-1": 289, "symmetry": "Ag", "relative_intensity": null, "raman_active": true, "kinetic_energy": "O 45%, C 36%"}, {"frequency_cm-1": 306, "symmetry": "Au", "relative_intensity": 0, "raman_active": false, "kinetic_energy": "O 52%, C 34%"}, {"frequency_cm-1": 308, "symmetry": "Ag", "relative_intensity": null, "raman_active": true, "kinetic_energy": "O 59%, C 31%"}, {"frequency_cm-1": 314, "symmetry": "Au", "relative_intensity": 1, "raman_active": false, "kinetic_energy": "O 55%, C 28%"}, {"frequency_cm-1": 317, "symmetry": "Ag", "relative_intensity": null, "raman_active": true, "kinetic_energy": "O 77%", "motion": "shifts H₂O groups"}, {"frequency_cm-1": 336, "symmetry": "Ag", "relative_intensity": null, "raman_active": true, "kinetic_energy": "O 71%, C 16%"}, {"frequency_cm-1": 344, "symmetry": "Au", "relative_intensity": 0, "raman_active": false, "kinetic_energy": "O 70%", "motion": "shifts H₂O groups"}, {"frequency_cm-1": 395, "symmetry": "Ag", "relative_intensity": null, "raman_active": true, "kinetic_energy": "O 43%, C 39%"}, {"frequency_cm-1": 407, "symmetry": "Au", "relative_intensity": 1, "raman_active": false, "kinetic_energy": "O 45%, C 31%"}, {"frequency_cm-1": 421, "symmetry": "Ag", "relative_intensity": null, "raman_active": true, "kinetic_energy": "O 47%, C 23%, S 17%"}, {"frequency_cm-1": 431, "symmetry": "Au", "relative_intensity": 1, "raman_active": false, "kinetic_energy": "O 54%, C 26%"}, {"frequency_cm-1": 442, "symmetry": "Au", "relative_intensity": 0, "raman_active": false, "kinetic_energy": "C 69%, H 23%", "motion": "bends C₇H₅O₂ groups"}, {"frequency_cm-1": 442, "symmetry": "Ag", "relative_intensity": null, "raman_active": true, "kinetic_energy": "C 71%, H 24%", "motion": "bends C₇H₅O₂ groups"}, {"frequency_cm-1": 466, "symmetry": "Au", "relative_intensity": 6, "raman_active": false, "kinetic_energy": "H 86%", "motion": "turns H₂O groups"}, {"frequency_cm-1": 470, "symmetry": "Ag", "relative_intensity": null, "raman_active": true, "kinetic_energy": "H 59%, O 20%, C 17%", "motion": "turns H₂O groups"}, {"frequency_cm-1": 478, "symmetry": "Au", "relative_intensity": 0, "raman_active": false, "kinetic_energy": "C 47%, O 32%", "motion": "bends C₇H₅O₂ groups"}, {"frequency_cm-1": 483, "symmetry": "Ag", "relative_intensity": null, "raman_active": true, "kinetic_energy": "C 49%, H 23%, O 23%", "motion": "bends C₇H₅O₂ groups"}, {"frequency_cm-1": 516, "symmetry": "Au", "relative_intensity": 0, "raman_active": false, "kinetic_energy": "O 36%, C 25%, S 20%"}, {"frequency_cm-1": 528, "symmetry": "Ag", "relative_intensity": null, "raman_active": true, "kinetic_energy": "O 35%, C 24%, S 21%"}, {"frequency_cm-1": 541, "symmetry": "Au", "relative_intensity": 4, "raman_active": false, "kinetic_energy": "O 47%, C 33%, H 20%", "motion": "bends C₇H₅O₂ groups"}, {"frequency_cm-1": 547, "symmetry": "Ag", "relative_intensity": null, "raman_active": true, "kinetic_energy": "O 55%, C 34%", "motion": "bends C₇H₅O₂ groups"}, {"frequency_cm-1": 555, "symmetry": "Au", "relative_intensity": 1, "raman_active": false, "kinetic_energy": "H 71%", "motion": "turns H₂O groups"}, {"frequency_cm-1": 562, "symmetry": "Ag", "relative_intensity": null, "raman_active": true, "kinetic_energy": "H 90%", "motion": "turns H₂O groups"}, {"frequency_cm-1": 598, "symmetry": "Au", "relative_intensity": 5, "raman_active": false, "kinetic_energy": "O 34%, S 28%, C 22%"}, {"frequency_cm-1": 599, "symmetry": "Ag", "relative_intensity": null, "raman_active": true, "kinetic_energy": "O 32%, S 29%, C 23%"}, {"frequency_cm-1": 638, "symmetry": "Au", "relative_intensity": 0, "raman_active": false, "kinetic_energy": "C 92%", "motion": "bends C₇H₅O₂ groups"}, {"frequency_cm-1": 639, "symmetry": "Ag", "relative_intensity": null, "raman_active": true, "kinetic_energy": "C 93%", "motion": "bends C₇H₅O₂ groups"}, {"frequency_cm-1": 667, "symmetry": "Au", "relative_intensity": 7, "raman_active": false, "kinetic_energy": "H 84%", "motion": "turns H₂O groups"}, {"frequency_cm-1": 668, "symmetry": "Ag", "relative_intensity": null, "raman_active": true, "kinetic_energy": "H 81%", "motion": "turns H₂O groups"}, {"frequency_cm-1": 706, "symmetry": "Ag", "relative_intensity": null, "raman_active": true, "kinetic_energy": "C 71%, H 18%", "motion": "bends C₇H₅O₂ groups"}, {"frequency_cm-1": 709, "symmetry": "Au", "relative_intensity": 3, "raman_active": false, "kinetic_energy": "C 73%, H 21%", "motion": "bends C₇H₅O₂ groups"}, {"frequency_cm-1": 710, "symmetry": "Au", "relative_intensity": 6, "raman_active": false, "kinetic_energy": "C 51%, O 29%, H 16%", "motion": "bends C₇H₅O₂ groups"}, {"frequency_cm-1": 714, "symmetry": "Ag", "relative_intensity": null, "raman_active": true, "kinetic_energy": "C 53%, O 23%, H 20%", "motion": "bends C₇H₅O₂ groups"}, {"frequency_cm-1": 773, "symmetry": "Ag", "relative_intensity": null, "raman_active": true, "kinetic_energy": "H 74%, C 21%", "motion": "turns H₂O groups"}, {"frequency_cm-1": 774, "symmetry": "Au", "relative_intensity": 1, "raman_active": false, "kinetic_energy": "C 69%, H 23%", "motion": "bends C₇H₅O₂ groups"}, {"frequency_cm-1": 784, "symmetry": "Ag", "relative_intensity": null, "raman_active": true, "kinetic_energy": "C 50%, H 40%", "motion": "bends C₇H₅O₂ groups"}, {"frequency_cm-1": 785, "symmetry": "Au", "relative_intensity": 14, "raman_active": false, "kinetic_energy": "H 87%", "motion": "turns H₂O groups"}, {"frequency_cm-1": 815, "symmetry": "Ag", "relative_intensity": null, "raman_active": true, "kinetic_energy": "H 61%, C 24%", "motion": "turns H₂O groups"}, {"frequency_cm-1": 818, "symmetry": "Au", "relative_intensity": 2, "raman_active": false, "kinetic_energy": "C 56%, O 31%"}, {"frequency_cm-1": 825, "symmetry": "Au", "relative_intensity": 2, "raman_active": false, "kinetic_energy": "H 95%", "motion": "turns H₂O groups"}, {"frequency_cm-1": 830, "symmetry": "Ag", "relative_intensity": null, "raman_active": true, "kinetic_energy": "H 44%, C 34%, O 21%"}, {"frequency_cm-1": 842, "symmetry": "Au", "relative_intensity": 7, "raman_active": false, "kinetic_energy": "H 91%", "motion": "turns H₂O groups"}, {"frequency_cm-1": 867, "symmetry": "Ag", "relative_intensity": null, "raman_active": true, "kinetic_energy": "H 81%", "motion": "turns H₂O groups"}, {"frequency_cm-1": 874, "symmetry": "Au", "relative_intensity": 2, "raman_active": false, "kinetic_energy": "H 48%, C 48%", "motion": "bends C₇H₅O₂ groups"}, {"frequency_cm-1": 874, "symmetry": "Ag", "relative_intensity": null, "raman_active": true, "kinetic_energy": "H 65%, C 31%", "motion": "bends C₇H₅O₂ groups"}, {"frequency_cm-1": 888, "symmetry": "Ag", "relative_intensity": null, "raman_active": true, "kinetic_energy": "H 78%, C 22%", "motion": "bends C₇H₅O₂ groups"}, {"frequency_cm-1": 893, "symmetry": "Au", "relative_intensity": 0, "raman_active": false, "kinetic_energy": "H 81%, C 19%", "motion": "bends C₇H₅O₂ groups"}, {"frequency_cm-1": 939, "symmetry": "Ag", "relative_intensity": null, "raman_active": true, "kinetic_energy": "O 64%, S 34%", "motion": "stretches S–O"}, {"frequency_cm-1": 941, "symmetry": "Au", "relative_intensity": 20, "raman_active": false, "kinetic_energy": "O 67%, S 31%", "motion": "stretches S–O"}, {"frequency_cm-1": 986, "symmetry": "Ag", "relative_intensity": null, "raman_active": true, "kinetic_energy": "H 74%, C 26%", "motion": "bends C₇H₅O₂ groups"}, {"frequency_cm-1": 988, "symmetry": "Au", "relative_intensity": 0, "raman_active": false, "kinetic_energy": "H 73%, C 26%", "motion": "bends C₇H₅O₂ groups"}, {"frequency_cm-1": 1006, "symmetry": "Ag", "relative_intensity": null, "raman_active": true, "kinetic_energy": "O 65%, S 31%", "motion": "stretches S–O"}, {"frequency_cm-1": 1017, "symmetry": "Ag", "relative_intensity": null, "raman_active": true, "kinetic_energy": "H 74%, C 26%", "motion": "bends C₇H₅O₂ groups"}, {"frequency_cm-1": 1018, "symmetry": "Au", "relative_intensity": 17, "raman_active": false, "kinetic_energy": "O 55%, S 31%", "motion": "stretches S–O"}, {"frequency_cm-1": 1019, "symmetry": "Au", "relative_intensity": 2, "raman_active": false, "kinetic_energy": "H 70%, C 24%", "motion": "bends C₇H₅O₂ groups"}, {"frequency_cm-1": 1037, "symmetry": "Au", "relative_intensity": 0, "raman_active": false, "kinetic_energy": "C 65%, H 31%", "motion": "bends C₇H₅O₂ groups"}, {"frequency_cm-1": 1040, "symmetry": "Ag", "relative_intensity": null, "raman_active": true, "kinetic_energy": "C 69%, H 27%", "motion": "bends C₇H₅O₂ groups"}, {"frequency_cm-1": 1052, "symmetry": "Ag", "relative_intensity": null, "raman_active": true, "kinetic_energy": "H 92%", "motion": "bends C₇H₅O₂ groups"}, {"frequency_cm-1": 1053, "symmetry": "Au", "relative_intensity": 8, "raman_active": false, "kinetic_energy": "H 91%", "motion": "bends C₇H₅O₂ groups"}, {"frequency_cm-1": 1092, "symmetry": "Au", "relative_intensity": 1, "raman_active": false, "kinetic_energy": "C 78%, H 20%", "motion": "stretches C–C symmetrically"}, {"frequency_cm-1": 1096, "symmetry": "Ag", "relative_intensity": null, "raman_active": true, "kinetic_energy": "C 77%, H 20%", "motion": "stretches C–C symmetrically"}, {"frequency_cm-1": 1120, "symmetry": "Au", "relative_intensity": 1, "raman_active": false, "kinetic_energy": "H 72%, C 27%", "motion": "bends C₇H₅O₂ groups"}, {"frequency_cm-1": 1125, "symmetry": "Ag", "relative_intensity": null, "raman_active": true, "kinetic_energy": "H 70%, C 29%", "motion": "bends C₇H₅O₂ groups"}, {"frequency_cm-1": 1147, "symmetry": "Au", "relative_intensity": 0, "raman_active": false, "kinetic_energy": "C 56%, H 24%, O 20%"}, {"frequency_cm-1": 1153, "symmetry": "Ag", "relative_intensity": null, "raman_active": true, "kinetic_energy": "C 57%, H 22%, O 21%"}, {"frequency_cm-1": 1197, "symmetry": "Au", "relative_intensity": 0, "raman_active": false, "kinetic_energy": "H 80%, C 19%", "motion": "bends C₇H₅O₂ groups"}, {"frequency_cm-1": 1198, "symmetry": "Ag", "relative_intensity": null, "raman_active": true, "kinetic_energy": "H 83%, C 16%", "motion": "bends C₇H₅O₂ groups"}, {"frequency_cm-1": 1303, "symmetry": "Ag", "relative_intensity": null, "raman_active": true, "kinetic_energy": "C 47%, H 34%, O 19%"}, {"frequency_cm-1": 1305, "symmetry": "Au", "relative_intensity": 9, "raman_active": false, "kinetic_energy": "H 63%, C 29%", "motion": "bends C₇H₅O₂ groups"}, {"frequency_cm-1": 1325, "symmetry": "Ag", "relative_intensity": null, "raman_active": true, "kinetic_energy": "H 69%, C 28%", "motion": "bends C₇H₅O₂ groups"}, {"frequency_cm-1": 1326, "symmetry": "Au", "relative_intensity": 16, "raman_active": false, "kinetic_energy": "C 43%, H 43%"}, {"frequency_cm-1": 1378, "symmetry": "Au", "relative_intensity": 1, "raman_active": false, "kinetic_energy": "C 96%", "motion": "stretches C–C antisymmetrically"}, {"frequency_cm-1": 1378, "symmetry": "Ag", "relative_intensity": null, "raman_active": true, "kinetic_energy": "C 97%", "motion": "stretches C–C antisymmetrically"}, {"frequency_cm-1": 1418, "symmetry": "Au", "relative_intensity": 3, "raman_active": false, "kinetic_energy": "C 72%, H 27%", "motion": "stretches C–C"}, {"frequency_cm-1": 1420, "symmetry": "Ag", "relative_intensity": null, "raman_active": true, "kinetic_energy": "C 70%, H 28%", "motion": "stretches C–C"}, {"frequency_cm-1": 1477, "symmetry": "Ag", "relative_intensity": null, "raman_active": true, "kinetic_energy": "H 61%, C 31%", "motion": "bends C₇H₅O₂ groups"}, {"frequency_cm-1": 1482, "symmetry": "Au", "relative_intensity": 1, "raman_active": false, "kinetic_energy": "H 59%, C 32%", "motion": "bends C₇H₅O₂ groups"}, {"frequency_cm-1": 1512, "symmetry": "Au", "relative_intensity": 0, "raman_active": false, "kinetic_energy": "C 62%, H 37%", "motion": "stretches C–C"}, {"frequency_cm-1": 1522, "symmetry": "Ag", "relative_intensity": null, "raman_active": true, "kinetic_energy": "C 60%, H 39%", "motion": "stretches C–C"}, {"frequency_cm-1": 1600, "symmetry": "Au", "relative_intensity": 2, "raman_active": false, "kinetic_energy": "C 91%", "motion": "stretches C–C"}, {"frequency_cm-1": 1604, "symmetry": "Ag", "relative_intensity": null, "raman_active": true, "kinetic_energy": "C 91%", "motion": "stretches C–C"}, {"frequency_cm-1": 1623, "symmetry": "Au", "relative_intensity": 6, "raman_active": false, "kinetic_energy": "H 79%, C 16%", "motion": "bends H₂O groups"}, {"frequency_cm-1": 1625, "symmetry": "Ag", "relative_intensity": null, "raman_active": true, "kinetic_energy": "C 90%", "motion": "stretches C–C antisymmetrically"}, {"frequency_cm-1": 1625, "symmetry": "Au", "relative_intensity": 0, "raman_active": false, "kinetic_energy": "C 75%, H 24%", "motion": "stretches C–C antisymmetrically"}, {"frequency_cm-1": 1637, "symmetry": "Ag", "relative_intensity": null, "raman_active": true, "kinetic_energy": "H 88%", "motion": "bends H₂O groups"}, {"frequency_cm-1": 1653, "symmetry": "Au", "relative_intensity": 11, "raman_active": false, "kinetic_energy": "H 73%, C 16%", "motion": "bends H₂O groups"}, {"frequency_cm-1": 1662, "symmetry": "Ag", "relative_intensity": null, "raman_active": true, "kinetic_energy": "H 51%, C 32%, O 17%"}, {"frequency_cm-1": 1688, "symmetry": "Au", "relative_intensity": 17, "raman_active": false, "kinetic_energy": "C 51%, H 27%, O 22%", "motion": "stretches C–O"}, {"frequency_cm-1": 1692, "symmetry": "Ag", "relative_intensity": null, "raman_active": true, "kinetic_energy": "H 54%, C 31%, O 15%"}, {"frequency_cm-1": 2870, "symmetry": "Au", "relative_intensity": 100, "raman_active": false, "kinetic_energy": "H 93%", "motion": "stretches O–H"}, {"frequency_cm-1": 2893, "symmetry": "Ag", "relative_intensity": null, "raman_active": true, "kinetic_energy": "H 93%", "motion": "stretches O–H"}, {"frequency_cm-1": 3155, "symmetry": "Au", "relative_intensity": 0, "raman_active": false, "kinetic_energy": "H 92%", "motion": "stretches C–H"}, {"frequency_cm-1": 3155, "symmetry": "Ag", "relative_intensity": null, "raman_active": true, "kinetic_energy": "H 92%", "motion": "stretches C–H"}, {"frequency_cm-1": 3183, "symmetry": "Au", "relative_intensity": 0, "raman_active": false, "kinetic_energy": "H 92%", "motion": "stretches C–H"}, {"frequency_cm-1": 3183, "symmetry": "Ag", "relative_intensity": null, "raman_active": true, "kinetic_energy": "H 92%", "motion": "stretches C–H"}, {"frequency_cm-1": 3209, "symmetry": "Au", "relative_intensity": 64, "raman_active": false, "kinetic_energy": "H 94%", "motion": "stretches O–H"}, {"frequency_cm-1": 3212, "symmetry": "Ag", "relative_intensity": null, "raman_active": true, "kinetic_energy": "H 94%", "motion": "stretches O–H"}, {"frequency_cm-1": 3220, "symmetry": "Au", "relative_intensity": 0, "raman_active": false, "kinetic_energy": "H 92%", "motion": "stretches C–H"}, {"frequency_cm-1": 3223, "symmetry": "Ag", "relative_intensity": null, "raman_active": true, "kinetic_energy": "H 92%", "motion": "stretches C–H"}, {"frequency_cm-1": 3233, "symmetry": "Au", "relative_intensity": 0, "raman_active": false, "kinetic_energy": "H 92%", "motion": "stretches C–H"}, {"frequency_cm-1": 3236, "symmetry": "Ag", "relative_intensity": null, "raman_active": true, "kinetic_energy": "H 92%", "motion": "stretches C–H"}, {"frequency_cm-1": 3371, "symmetry": "Au", "relative_intensity": 72, "raman_active": false, "kinetic_energy": "H 95%", "motion": "stretches O–H"}, {"frequency_cm-1": 3384, "symmetry": "Ag", "relative_intensity": null, "raman_active": true, "kinetic_energy": "H 95%", "motion": "stretches O–H"}, {"frequency_cm-1": 3512, "symmetry": "Au", "relative_intensity": 33, "raman_active": false, "kinetic_energy": "H 94%", "motion": "stretches O–H"}, {"frequency_cm-1": 3513, "symmetry": "Ag", "relative_intensity": null, "raman_active": true, "kinetic_energy": "H 94%", "motion": "stretches O–H"}, {"frequency_cm-1": 3680, "symmetry": "Ag", "relative_intensity": null, "raman_active": true, "kinetic_energy": "H 94%", "motion": "stretches O–H"}, {"frequency_cm-1": 3687, "symmetry": "Au", "relative_intensity": 12, "raman_active": false, "kinetic_energy": "H 94%", "motion": "stretches O–H"}]}, "structure": {"cell": {"a": 5.356, "b": 6.85, "c": 11.995, "alpha": 90.8, "beta": 95.89, "gamma": 101.68}, "sites": [["Zn", "1a", 0, 0, 0], ["H", "2i", 0.0357, 0.6597, 0.9028], ["H", "2i", 0.0954, 0.0227, 0.676], ["H", "2i", 0.0988, 0.6086, 0.4556], ["H", "2i", 0.1062, 0.7087, 0.2578], ["H", "2i", 0.1036, 0.133, 0.478], ["H", "2i", 0.1682, 0.2636, 0.18], ["H", "2i", 0.3015, 0.3962, 0.8868], ["H", "2i", 0.3098, 0.5836, 0.7393], ["H", "2i", 0.4776, 0.6091, 0.9079], ["C", "2i", 0.2705, 0.1048, 0.6466], ["C", "2i", 0.2751, 0.689, 0.4275], ["C", "2i", 0.2779, 0.7441, 0.3166], ["C", "2i", 0.2745, 0.1629, 0.5368], ["C", "2i", 0.4925, 0.3025, 0.3772], ["C", "2i", 0.4984, 0.7386, 0.5017], ["C", "2i", 0.4958, 0.1514, 0.7191], ["O", "2i", 0.1035, 0.2669, 0.1004], ["O", "2i", 0.2495, 0.8496, 0.0862], ["O", "2i", 0.2882, 0.6069, 0.6561], ["O", "2i", 0.2837, 0.1481, 0.9024], ["O", "2i", 0.2936, 0.2506, 0.314], ["O", "2i", 0.3125, 0.5397, 0.8717], ["S", "2i", 0.4889, 0.0512, 0.8567]], "relaxed_in": "r²SCAN+rVV10", "starting_structure": "a measured one from the Crystallography Open Database"}, "ground_state": {"method": "r²SCAN+rVV10", "program": "dft", "energy_above_hull_meV_per_atom": 162, "magnetic_order": "none"}, "notes_on_the_results": {"notes": ["The Born charges, as means over directions and each element's atoms, are 2.74 for Zn, 0.43 for H, 0.12 for C, −1.34 for O and 1.92 for S. A line's dipole needn't follow from the mean Born charges, since their principal values run from 1.98 to 3.27 for Zn, from 0.01 to 1.71 for H, from −0.96 to 2.59 for C, from −2.68 to −0.53 for O and from 0.73 to 2.60 for S.", "The remaining notes are on the crystal's structure and ground state.", "Its volume ends 5% smaller than in the measured structure from which it began. The calculation leaves out thermal and zero-point expansion."]}, "run_times": {"this_property": ["r²SCAN+rVV10 finite-difference Γ-point phonons with their ground state (47 atoms, 40 k-points): 9.9 min on 16 vCPUs (AMD EPYC).", "r²SCAN DFPT permittivity and Born charges with their ground state (47 atoms, 40 k-points, further k-points of its own for the field's response): 48 s on 16 vCPUs (Intel Xeon).", "Together these used 2.9 vCPU-hours."]}}